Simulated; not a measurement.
{"formula": "KBr2Cl4", "space_group": "I-42d", "property": "relaxed structure and formation energy", "method": {"name": "r²SCAN+rVV10", "program": "dft", "known_error": "On compounds with a large volume per atom in our tests, it missed measured formation enthalpies by 0.06 eV per atom and volumes by 1.7% on average. Its competing phases and elements may have used any of our builds. Put on one zero, their energies agreed within 0.13 meV per atom in nine of ten, but about one magnetic run in fifty ended in another state."}, "notes": ["A learned potential took the relaxation's first steps, and DFT finished it. No distortion of lower symmetry was looked for, except any that an order of spins or orbitals brings, so the crystal may be unstable against one.", "The hull is built from a list of measured and predicted phases of these elements, in the same method. Most of those were relaxed by a learned potential and then loosely by DFT, which in a few left the potential's cell as it was.", "The states at the Fermi level are averaged over about 0.1 eV.", "The formation energy is relative to bcc K, solid Br₂ and Cl₂ molecules.", "Our list of phases has no other structure of this formula, so none was compared.", "Without a U, r²SCAN+rVV10 can turn an insulating oxide or halide with moments into a metal.", "r²SCAN+rVV10 can give a metal moments that are too large, or that the real one lacks, and can choose the wrong order."], "caution": "Some of these results are doubtful; see the notes after them.", "structure": {"cell": {"a": 9.86, "c": 8.67}, "sites": [["K", "4a", 0, 0, 0], ["Br", "8d", 0.3145, 0.25, 0.125], ["Cl", "16e", 0.0174, 0.6859, 0.9396]], "relaxed_in": "r²SCAN+rVV10", "before_relaxation": {"source": "a calculated one from the Alexandria database", "space_group": "I-42d", "cell": {"a": 10.493, "c": 8.961}, "sites": [["K", "4a", 0, 0, 0], ["Br", "8d", 0.3093, 0.25, 0.125], ["Cl", "16e", 0.0315, 0.6925, 0.9428]]}}, "values": {"formation_energy_eV_per_atom": -0.7, "energy_above_hull_meV_per_atom": 88, "cohesive_energy_eV_per_atom": 2.0, "band_gap_eV": 0.0, "states_at_fermi_level_per_eV_per_atom": 0.57, "unenhanced_sommerfeld_coefficient_mJ_per_K2_per_mol_of_atoms": 1.34, "density_g_per_cm3": 2.68, "volume_Å3_per_atom": 30.1, "magnetic_order": "ferromagnetic", "kind_of_order_is_decided_in_this_method": false, "net_moment_μB_per_formula_unit": 0.92, "dimensions_of_bonding": 3, "is_polar": false, "nearest_neighbours_Å": {"Br–Cl": 2.36, "K–Cl": 3.15}, "neighbours": {"K": "8 Cl (4 at 3.15 and 4 at 3.26 Å)", "Br": "2 Cl at 2.36 Å (180° apart)", "Cl": "1 Br at 2.36 Å and 2 K at 3.15 and 3.26 Å"}, "lowest_mixture_of_other_formulas": [{"formula": "KBrCl2", "space_group": "P2_1/c", "share_of_atoms": 0.571, "formation_energy_eV_per_atom": -1.261, "structure_is_from": "OQMD"}, {"formula": "BrCl", "space_group": "Cmcm", "share_of_atoms": 0.286, "formation_energy_eV_per_atom": -0.132, "structure_is_from": "the Materials Project"}, {"formula": "Cl2", "space_group": "Cmce", "share_of_atoms": 0.143, "formation_energy_eV_per_atom": -0.207, "structure_is_from": "the Materials Project"}], "energy_above_that_mixture_meV_per_atom": 88}, "notes_on_the_results": {"notes": ["The magnetic order is undecided, since the lowest states are too close to rank with confidence."]}, "run_times": {"relaxation_and_ground_state": ["The learned potential PET-MAD, first guess at the structure, which DFT may not use (14 atoms): 31 s on 4 vCPUs (Intel Xeon).", "r²SCAN+rVV10 single point, 6 runs (14 atoms): from 18 s (45 k-points, spin-polarised, light settings) to 42 s (4×4×4 k-mesh, spin-polarised, light settings) on 4 vCPUs (Intel Xeon), summing to 3.3 min.", "r²SCAN+rVV10 single point, 6 runs: from 8 s (28 atoms, 32 k-points, spin-polarised, light settings) to 51 s (14 atoms, 6×6×6 k-mesh, spin-polarised) on 16 vCPUs, summing to 2.5 min.", "r²SCAN+rVV10 relaxation (14 atoms, 5×5×5 k-mesh, spin-polarised, 7 steps): 13 s on 16 vCPUs (AMD EPYC).", "r²SCAN+rVV10 single point with band energies, 2 runs (14 atoms, 6×6×6 k-mesh, spin-polarised): 12 s (bands at 19 k-points) and 30 s (bands at 59 k-points) on 16 vCPUs.", "Together these used 70 vCPU-minutes."]}}